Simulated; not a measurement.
{"formula": "CsSrI3", "space_group": "Cmcm", "property": "orbital make-up of the electronic states", "method": {"name": "r²SCAN+rVV10, with Löwdin's projections of the states", "program": "our DFT code", "known_error": "In our tests on 61 crystals, our DFT code and VASP agreed within 0.05 eV on a centre and 1 point on a share nine times in ten, but another choice of orbitals often changes a share by 10 to 60% of itself, and typically moves a centre by 0.1 eV, or by 0.3 for an early metal's d and 0.7 for a metal's p."}, "notes": ["Our DFT code projects the states on free atoms' orbitals, made orthogonal by Löwdin's method, and our own script averages over energy, so counts and shares are approximate.", "A shell's centre is the mean energy of the middle 80% of its filled states, over all its element's atoms, and its marks are the means around their 10% and 90% points. Its count includes its share of the bonds, so a formally empty shell has one too.", "Energies are from the valence-band top, and states are counted down to −17 eV. A shell may have gaps between its marks, so its centre is a mean and needn't be a level. Weight in a distant band can pull a mark far out, and the centre too.", "The shares of the highest filled and the lowest empty state are means over any states that are degenerate with them. Those within 0.3 eV can differ, since a flatter band nearby can outweigh that state.", "The rest of the states lies in shells that aren't named, such as most elements' outer s, or in no orbital, as between the atoms. Most metals' empty p shells aren't projected on, so their neighbours' counts and shares take in part of that weight.", "The empty d shell of Sr is projected on for the shares, and not for the counts.", "The empty d shell of Cs isn't projected on, so the other atoms' shares take in part of that weight.", "The d shell of Sr is wide enough to take in part of the neighbours' states, so its weight in the filled states can be too high.", "These states are calculated without spin–orbit coupling, which would split Cs 5p and I 5p.", "The remaining notes are on the crystal's structure and ground state.", "The gap of a halide in r²SCAN+rVV10 is typically 25 to 35% too narrow, by our tests.", "With spin–orbit coupling a gap in r²SCAN+rVV10 is usually too narrow, so it needn't be nearer the real one than the gap without."], "caution": "The crystal's structure or ground state is in some doubt; see the notes after the results.", "values": {"filled_shells": {"Cs 5p": {"electrons_per_atom": 6.0, "centre_eV": -7.06, "lower_mark_eV": -7.2, "upper_mark_eV": -7.0}, "I 5p": {"electrons_per_atom": 5.7, "centre_eV": -0.9, "lower_mark_eV": -1.7, "upper_mark_eV": -0.3}}, "shares_within_0.3_eV_of_the_valence_band_top_percent": {"I 5p": 97, "Sr 4d": 2, "the rest": 1}, "shares_within_0.3_eV_of_the_conduction_band_bottom_percent": {"Sr 4d": 65, "I 5p": 2, "the rest": 33}, "shares_of_the_highest_filled_state_percent": {"I 5p": 99, "the rest": 1}, "shares_of_the_lowest_empty_state_percent": {"Sr 4d": 64, "I 5p": 1, "the rest": 35}}, "structure": {"cell": {"a": 4.803, "b": 15.603, "c": 12.407}, "sites": [["Cs", "4c", 0, 0.2512, 0.25], ["Sr", "4a", 0, 0, 0], ["I", "4c", 0, 0.9424, 0.25], ["I", "8f", 0, 0.3608, 0.5462]], "relaxed_in": "r²SCAN+rVV10", "starting_structure": "a calculated one from the Materials Project"}, "ground_state": {"method": "r²SCAN+rVV10", "program": "our DFT code", "energy_above_hull_meV_per_atom": 0, "magnetic_order": "none"}, "notes_on_the_results": {"notes": ["The highest energy at which Cs 5p holds most of the states is −6.94 eV, and the next band begins 4.80 eV above that.", "The remaining notes are on the crystal's structure and ground state.", "Learned potentials relaxed some other structures of this formula and put them higher, and DFT didn't calculate them, so one may still be lower."]}, "run_times": {"this_property": ["Our DFT code, r²SCAN+rVV10 single point with density of states, 2 runs (10 atoms, 108 k-points, 720-point k-mesh for the density of states): 56 to 85 s each on 16 vCPUs (Intel Xeon).", "Of these, the runs added for the analysis of the shells (methods run: r²SCAN+rVV10) used 15 vCPU-minutes.", "Of these, the runs added for the analysis of the band edges (methods run: r²SCAN+rVV10) used 23 vCPU-minutes.", "A calculation may also rest on runs that weren't added for it."]}}